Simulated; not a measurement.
{"formula": "Tl3LaY2Se6", "space_group": "C2/m", "property": "effective masses", "method": {"name": "r²SCAN+rVV10 without spin–orbit coupling or phonons, as the bare bands' conductivity masses, averaged over each edge's carriers at 300 K", "program": "The DFT code and BoltzTraP2 26.3.1", "known_error": "In our tests against HSE06 with spin–orbit coupling, r²SCAN's mean masses were 8% off for the electrons of 12 semiconductors and 13% off for the holes of nine, which were mostly too light."}, "notes": ["A carrier's mass is the harmonic mean over directions.", "The distance to the next band is the least at one k-point, among the states within 0.1 eV of the edge.", "Spin–orbit coupling on its heavy atoms can change the masses markedly.", "Coordinates of k are in the reciprocal axes of the conventional cell.", "The remaining notes are on the crystal's structure and ground state.", "The gap in r²SCAN+rVV10 is typically 20 to 30% too narrow, by our tests."], "structure": {"cell": {"a": 7.318, "b": 12.665, "c": 8.041, "beta": 107.63}, "sites": [["Tl", "2a", 0, 0, 0], ["Tl", "4g", 0, 0.336, 0], ["La", "2d", 0, 0.5, 0.5], ["Y", "4h", 0, 0.1668, 0.5], ["Se", "4i", 0.2232, 0, 0.7068], ["Se", "8j", 0.243, 0.3271, 0.7102]], "relaxed_in": "r²SCAN+rVV10", "starting_structure": "a calculated one from the Alexandria database"}, "values": {"electron_mass_mₑ": 0.97, "electron_masses_by_direction_mₑ": {"along a": 0.61, "along b": 0.92, "normal to the ab plane": 2.8}, "electron_density_of_states_mass_mₑ": 3.5, "effective_density_of_conduction_states_at_300_K_per_cm3": 1.7e+20, "conduction_bottom_at": "zone-boundary point k = (0.5, 0.5, −0.5)", "distance_to_the_next_conduction_band_eV": 0.01, "hole_mass_mₑ": 0.31, "hole_masses_by_direction_mₑ": {"normal to the ab plane": 0.19, "along b": 0.46, "along a": 0.46}, "hole_density_of_states_mass_mₑ": 0.33, "effective_density_of_valence_states_at_300_K_per_cm3": 4.7e+18, "valence_top_at": "zone-boundary point k = (0, 0, 0.5)", "distance_to_the_next_valence_band_eV": 1.01}, "ground_state": {"method": "r²SCAN+rVV10", "program": "dft", "energy_above_hull_meV_per_atom": 5, "magnetic_order": "none"}, "run_times": {"this_property": ["r²SCAN+rVV10 single point with band energies, 6 runs (12 atoms, 24 k-points): from 13 s (bands at 55 k-points) to 37 s (bands at 277 k-points) on 16 vCPUs (Intel Xeon), summing to 2.5 min.", "BoltzTraP2, band interpolation and Boltzmann transport (12 atoms, 5 bands, 715 irreducible k-points): 27 s on 4 vCPUs (Intel Xeon).", "Together these used 42 vCPU-minutes."]}}